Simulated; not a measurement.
{"formula": "CaV2O6", "space_group": "C2/m", "property": "elastic stiffness", "method": {"name": "r²SCAN, from the stresses under strains of about 1% with the atoms relaxed, at 0 K", "program": "dft", "known_error": "In our tests of r²SCAN on semiconductors and insulators without moments, the bulk modulus was typically 6% from the measured one (167 crystals), and the shear modulus 4%, mostly too high (57)."}, "notes": ["The constants are the independent ones, in Voigt's notation, with x along a and y in the plane of a and b.", "The first three moduli are a polycrystal's, as Hill's means of Reuss's and Voigt's bounds, and they give the sound speeds and the Debye temperature. The hydrostatic bulk modulus is a single crystal's, in the limit of zero pressure. The minimum conductivity is Cahill's estimate of what vibrations alone would carry in the same solid fully disordered, at high temperature, and isn't the crystal's.", "An elastically stable crystal can still have unstable vibrations.", "The remaining notes are on the crystal's structure and ground state.", "In our tests on thirteen oxides of pentavalent V, the gap in r²SCAN was from 13% narrower than the measured one to 30% wider, and more often wider."], "caution": "Some of these results are doubtful; see the notes after them.", "structure": {"cell": {"a": 10.114, "b": 3.636, "c": 7.132, "beta": 103.49}, "sites": [["Ca", "2a", 0, 0, 0], ["V", "4i", 0.2363, 0, 0.6712], ["O", "4i", 0.0903, 0, 0.7284], ["O", "4i", 0.246, 0, 0.3964], ["O", "4i", 0.3601, 0, 0.8739]], "relaxed_in": "r²SCAN", "starting_structure": "a calculated one from the Materials Project"}, "values": {"bulk_modulus_GPa": 33.8, "shear_modulus_GPa": 29.3, "young_modulus_GPa": 68.3, "poisson_ratio": 0.16, "elastically_stable": true, "elastic_constants_GPa": {"C11": 38.2, "C12": 8.3, "C13": 21.4, "C22": 185, "C23": 40.1, "C33": 69.7, "C44": 62.6, "C55": 35.8, "C66": 20.7, "C15": -22.1, "C25": -1.0, "C35": -24.1, "C46": 19.9}, "density_g_per_cm3": 3.1, "hydrostatic_bulk_modulus_GPa": 19.5, "bulk_modulus_bounds_GPa": [19.5, 48.1], "shear_modulus_bounds_GPa": [19.9, 38.7], "universal_anisotropy_index": 6.2, "bulk_over_shear_modulus": 1.15, "young_moduli_along_x_y_z_GPa": [23.7, 156, 44.1], "linear_compressibilities_along_x_y_z_per_TPa": [36.8, 1.0, 13.5], "longitudinal_sound_speed_km_per_s": 4.85, "transverse_sound_speed_km_per_s": 3.08, "mean_sound_speed_km_per_s": 3.38, "debye_temperature_K": 416, "minimum_lattice_thermal_conductivity_W_per_m_K": 1.0}, "measured": ["The measured bulk modulus is 49.1 GPa, at room temperature, by x-ray diffraction under pressure, on a powder (Giri et al., arXiv:2610.01290, 2026).", "Crystals usually soften as they warm, so a modulus that is measured at room temperature tends to lie below the true one at 0 K.", "Measured: bulk modulus 49.1 GPa (powder, high-pressure synchrotron X-ray diffraction)."], "ground_state": {"method": "r²SCAN", "program": "dft", "energy_above_hull_meV_per_atom": 0, "magnetic_order": "none"}, "notes_on_the_results": {"notes": ["The crystal is so anisotropic that its polycrystal's moduli are only a rough guide.", "The remaining notes are on the crystal's structure and ground state.", "Only estimates put some other structures of this formula higher, so one may still be lower. They rest partly on a stored DFT result in the DFT code's r²SCAN, and partly on a structure that a learned potential relaxed, and DFT didn't."]}, "run_times": {"this_property": ["r²SCAN relaxation in a fixed cell for the elastic constants, 9 runs (9 atoms, 162 k-points): from 3 s (1 step) to 32 s (7 steps) on 16 vCPUs, summing to 2.4 min."]}}